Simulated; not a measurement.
{"formula": "Rb2MnO3", "space_group": "Cmcm", "property": "Bader charges", "method": {"name": "r²SCAN+U (U = 1.7 eV on Mn), with Bader's analysis of the density", "program": "our DFT code", "known_error": "In our tests on over 100 crystals, our DFT code's and VASP's mean charges of an element differed by 0.01 e in the median, and by about 0.3 e at most, in perchlorates, where our DFT code's match a calculation with all the electrons."}, "notes": ["A Bader charge is not an oxidation state: in a salt it's usually smaller, and in an alloy it also counts how the atoms share the space.", "Our own script averages the atoms' charges, and gives any maximum of the density on a bond between two like atoms of a non-metal or metalloid to those atoms.", "The remaining notes are on the crystal's structure and ground state.", "In our tests on oxides, the gap in r²SCAN with a U missed measured ones by 0.5 eV on average, and was about as often too wide as too narrow.", "r²SCAN+U can choose the wrong magnetic order, or give one to a crystal that really has none."], "values": {"mean_charges_e": {"Rb": 0.84, "Mn": 1.89, "O": -1.19}, "mean_basin_volumes_Å3": {"Rb": 23.5, "Mn": 7.7, "O": 15.3}}, "structure": {"cell": {"a": 10.313, "b": 7.196, "c": 5.425}, "sites": [["Rb", "8g", 0.1621, 0.1481, 0.25], ["Mn", "4c", 0, 0.5642, 0.25], ["O", "4c", 0, 0.8085, 0.25], ["O", "8e", 0.3799, 0, 0]], "relaxed_in": "r²SCAN+U (U = 1.7 eV on Mn)", "starting_structure": "a calculated one from the Alexandria database"}, "ground_state": {"method": "r²SCAN+U", "program": "our DFT code", "energy_above_hull_meV_per_atom": 39, "magnetic_order": "antiferromagnetic"}, "run_times": {"this_property": ["Our DFT code, r²SCAN+U single point with Bader charges (12 atoms, 192 k-points, spin-polarised): 2.5 min on 4 vCPUs (Intel Xeon)."]}}